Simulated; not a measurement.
{"material": "amorphous SiO₂/largely crystalline HfO₂ with an oxide layer of 75% Y and 25% Ti", "family": "dipole layers between amorphous silica and largely crystalline hafnia", "design": {"dopant": "Ti", "codopant": "Y", "share": 75}, "added_cations_1e14_per_cm2": {"Ti": 1.81, "Y": 5.44}, "method": "Learned potentials made this structure. NEP89 quenched the two films, and PET-MAD relaxed them, and then, with every mass set to 25 u, melted the middle of the stack at 5000 K, held it at 3200 K for 4.5 ps, cooled it to 1400 K in 9 ps and then to 100 K, and relaxed it. r²SCAN at 500 eV (PAW, Γ point, dipole correction) then relaxed it for up to 12 steps, towards 0.12 eV/Å. Atoms tagged 0 stayed where the potentials put them, and those tagged 2 moved as one body. The undoped stacks' and crystalline oxides' values were calculated beforehand in the DFT code, with the same PAW files. A threshold shift is the vacuum step of a blank, which is the same stack with a layer of HfO₂, less this stack's.", "check_against_measurements": "This method missed its check: for six elements, differences between mean shifts were 0.32 V off, where 0.25 was allowed and predicting no change gives 0.44. That supports a large change's direction, and not its size. The other quantities are unchecked. Measured with Ti alone, in other stacks: about +0.25 V for 1 nm of its oxide (Maeng et al., Applied Physics Letters 96, 082905, 2010). Measured with Y alone, in other stacks: −0.14 V for 0.1 nm of its oxide, and −0.22 V for 0.7 nm (Zheng et al., IEEE Transactions on Electron Devices, 2022).", "limits": "There is no silicon channel, gate metal or fixed charge, and the layer was put at the interface by hand. The potentials have no explicit long-range electrostatics. PET-MAD's energies favour large dipoles more than r²SCAN's do, so it probably exaggerates differences between layers. The slab's free faces can set its gap. The melt's height is fixed by an assumed volume for each oxide, which the added thickness mostly repeats.", "note": "This is one small glass. Its step scatters from glass to glass by 0.6 to 1.2 V, depending on the layer, so only the mean of many is a prediction. A state's shares are as the DFT code divides it among the atoms, and another division would give other shares.", "zero_of_the_shifts": "The blank only adds HfO₂ to HfO₂, which should shift nothing, yet its vacuum step lies 0.26 ± 0.05 V from that of the stack with no layer, for an unknown cause. So the zero of these shifts is unsure by about that much, and those from the blank were mostly more negative than the measured ones. This layer's mean shift is negative from the blank and positive from the stack with no layer, so the calculation doesn't show which way it moves a threshold.", "threshold_shift_of_all_cells_V": {"mean": -0.217, "standard_error": 0.07, "cells": 128, "mean_from_the_stack_with_no_layer": 0.047}, "r2SCAN": {"vacuum_step_hafnia_less_silica_eV": -1.762, "slab_gap_eV": 3.944, "highest_filled_state_shares": {"O": 0.95, "Si": 0.01, "Hf": 0.02, "Y": 0.02, "Ti": 0.01}, "lowest_empty_state_shares": {"O": 0.23, "Si": 0.02, "Hf": 0.01, "Y": 0.02, "Ti": 0.72}, "threshold_shift_V": -0.028, "largest_force_left_eV_per_angstrom": 0.131, "dopants": {"Ti": {"effective_coordination_number": 4.23, "oxygen_bond_angstrom": 1.858, "share_of_its_oxygens_on_Si": 0.4, "share_of_its_oxygens_on_Hf": 0.4}, "Y": {"effective_coordination_number": 5.53, "oxygen_bond_angstrom": 2.261, "share_of_its_oxygens_on_Si": 0.22, "share_of_its_oxygens_on_Hf": 0.7}}, "Si_O_Si_bridges": 43, "oxygens_on_one_Si": 10, "O_O_bonds": 0}, "structure_from_the_learned_potentials": {"cell_angstrom": [10.5, 10.5, 29.0], "elements": "O O Si O Si O Si O O O O Si O Si O O Si O O O O O O Si O O O O Si O O O Si Si Si O O Si O O Si O Si O O Si Si O O Si O Si Si O Si Si O O O O O O O O O O O Si O O Si Si Hf O O Hf O Hf Hf O O O O O O Hf O Hf O O O O O Hf Hf O Hf Hf O O Hf Hf O O Hf Hf Hf O O Hf O Hf O O O O O O Hf Hf O O O Hf O Hf O O O O O O O O O O O O Hf O O O Hf Hf O Y O O O O O Y Ti Y O O Y O O Y Y O O O Ti", "tags": "111000110001001010101111110011110111101001001100010100001011100110110101222222112212222211212222122111211211212111222212121211211121111121121121111111111111111111111", "positions_angstrom": [[8.082, 3.298, 10.262], [3.276, 5.6, 9.866], [0.34, 6.215, 10.723], [10.055, 2.446, 8.889], [4.059, 4.326, 5.939], [10.076, 6.903, 7.731], [3.158, 5.916, 11.454], [8.444, 1.456, 12.634], [9.13, 8.247, 5.853], [6.52, 6.773, 7.694], [8.006, 0.011, 5.785], [5.33, 8.088, 11.401], [5.602, 4.932, 5.874], [1.937, 6.441, 5.632], [0.992, 7.321, 9.705], [5.473, 0.71, 6.522], [9.724, 3.993, 15.763], [7.048, 4.171, 7.926], [0.394, 3.222, 16.588], [9.766, 10.467, 7.638], [9.132, 0.467, 10.155], [5.515, 8.044, 9.779], [4.316, 0.828, 10.138], [3.035, 1.466, 9.391], [5.345, 4.04, 9.678], [9.524, 6.83, 11.561], [3.003, 5.303, 5.094], [2.064, 6.485, 7.257], [8.266, 0.278, 11.532], [0.752, 0.01, 12.288], [2.98, 3.078, 9.597], [10.387, 5.514, 15.695], [3.913, 1.186, 6.366], [7.951, 7.0, 10.989], [6.962, 4.26, 9.558], [6.748, 7.469, 11.994], [1.548, 6.135, 11.821], [9.46, 9.825, 6.148], [7.357, 5.641, 10.318], [7.665, 1.368, 7.979], [1.809, 9.397, 5.889], [8.118, 7.939, 9.674], [6.841, 5.403, 6.871], [6.835, 9.361, 7.898], [8.639, 9.371, 12.2], [9.736, 3.304, 10.214], [6.793, 7.977, 8.753], [0.389, 10.054, 5.364], [3.007, 0.001, 5.656], [5.247, 0.544, 11.439], [3.948, 2.685, 5.647], [3.839, 4.316, 9.04], [1.074, 7.456, 8.092], [0.328, 6.162, 5.326], [9.141, 1.09, 8.654], [9.542, 6.713, 6.204], [2.266, 7.367, 14.969], [3.537, 4.511, 7.42], [5.04, 1.702, 12.551], [6.765, 0.437, 10.938], [10.339, 4.826, 10.094], [3.166, 1.264, 7.811], [1.465, 8.93, 7.452], [0.02, 2.55, 11.397], [4.944, 9.538, 11.993], [2.218, 7.992, 5.127], [2.368, 2.048, 12.124], [8.697, 1.841, 14.185], [8.254, 5.712, 6.091], [1.651, 0.869, 9.964], [6.946, 0.243, 7.028], [1.094, 1.303, 11.446], [9.772, 8.861, 23.469], [2.768, 2.363, 21.9], [8.017, 4.767, 23.896], [8.02, 0.953, 22.381], [9.766, 2.366, 21.897], [4.519, 0.953, 22.384], [6.173, 2.959, 16.194], [8.189, 3.623, 19.621], [2.768, 7.611, 21.884], [1.02, 10.005, 23.901], [9.622, 6.131, 18.139], [8.023, 10.01, 23.902], [9.77, 5.084, 22.081], [6.27, 8.862, 23.473], [6.268, 10.338, 22.092], [1.021, 6.199, 22.364], [6.464, 6.672, 18.18], [9.631, 0.923, 18.158], [4.516, 10.009, 23.907], [0.849, 8.97, 19.999], [9.775, 7.612, 21.881], [2.77, 3.617, 23.482], [6.269, 3.62, 23.477], [8.017, 2.324, 23.853], [4.506, 0.354, 17.931], [9.768, 3.618, 23.479], [9.771, 10.338, 22.085], [6.118, 4.034, 18.071], [6.433, 7.79, 19.839], [10.133, 10.165, 16.444], [4.521, 2.322, 23.857], [7.976, 6.384, 20.22], [7.877, 5.138, 18.37], [1.02, 0.952, 22.379], [9.864, 2.227, 19.75], [4.525, 9.632, 16.258], [1.02, 7.563, 23.84], [2.671, 2.502, 19.844], [1.02, 4.761, 23.897], [7.806, 10.496, 18.581], [10.147, 8.434, 17.644], [7.93, 6.91, 15.963], [6.27, 5.085, 22.076], [8.022, 7.569, 23.835], [6.265, 2.364, 21.897], [2.771, 5.082, 22.083], [2.505, 7.975, 19.797], [8.02, 6.202, 22.362], [4.52, 6.87, 20.108], [4.521, 4.766, 23.898], [1.018, 6.385, 20.185], [2.769, 8.86, 23.472], [2.802, 1.487, 18.196], [9.908, 7.698, 19.663], [1.015, 2.318, 23.854], [2.939, 4.451, 16.943], [1.645, 10.236, 16.239], [10.012, 8.535, 15.081], [6.272, 7.614, 21.883], [2.399, 6.959, 18.01], [1.022, 1.242, 20.357], [7.991, 9.791, 16.732], [4.283, 3.792, 19.79], [6.374, 1.453, 18.179], [4.523, 7.568, 23.835], [8.209, 8.913, 19.785], [6.089, 2.709, 19.774], [2.77, 10.336, 22.088], [3.306, 9.306, 18.56], [5.991, 9.351, 18.569], [4.52, 6.2, 22.362], [2.882, 8.432, 16.489], [8.34, 4.023, 16.665], [6.286, 8.279, 16.468], [2.991, 3.204, 14.446], [4.592, 1.222, 20.158], [5.429, 4.421, 15.229], [9.392, 3.344, 14.314], [4.035, 7.21, 11.821], [3.512, 5.447, 14.989], [9.598, 7.151, 16.264], [1.097, 5.12, 17.909], [4.551, 1.811, 16.394], [4.488, 6.961, 16.367], [4.443, 5.554, 18.185], [3.715, 4.767, 12.443], [7.305, 1.882, 14.987], [2.301, 2.1, 16.178], [10.465, 8.747, 13.017], [0.948, 3.556, 19.393], [8.011, 1.2, 20.287], [9.762, 0.83, 14.871], [3.68, 2.922, 12.862]]}, "structure_after_r2SCAN": {"cell_angstrom": [10.5, 10.5, 29.0], "elements": "O O Si O Si O Si O O O O Si O Si O O Si O O O O O O Si O O O O Si O O O Si Si Si O O Si O O Si O Si O O Si Si O O Si O Si Si O Si Si O O O O O O O O O O O Si O O Si Si Hf O O Hf O Hf Hf O O O O O O Hf O Hf O O O O O Hf Hf O Hf Hf O O Hf Hf O O Hf Hf Hf O O Hf O Hf O O O O O O Hf Hf O O O Hf O Hf O O O O O O O O O O O O Hf O O O Hf Hf O Y O O O O O Y Ti Y O O Y O O Y Y O O O Ti", "tags": "111000110001001010101111110011110111101001001100010100001011100110110101222222112212222211212222122111211211212111222212121211211121111121121121111111111111111111111", "positions_angstrom": [[8.08, 3.278, 10.267], [3.284, 5.514, 9.92], [0.331, 6.21, 10.735], [10.055, 2.446, 8.889], [4.059, 4.326, 5.939], [10.076, 6.903, 7.731], [3.131, 5.773, 11.514], [8.24, 1.307, 12.587], [9.13, 8.247, 5.853], [6.52, 6.773, 7.694], [8.006, 0.011, 5.785], [5.296, 7.975, 11.391], [5.602, 4.932, 5.874], [1.937, 6.441, 5.632], [0.997, 7.3, 9.706], [5.473, 0.71, 6.522], [9.4, 3.471, 15.867], [7.048, 4.171, 7.926], [-0.034, 2.678, 16.802], [9.766, 10.467, 7.638], [9.07, 0.453, 10.134], [5.504, 8.0, 9.774], [4.213, 0.733, 10.149], [2.971, 1.432, 9.395], [5.341, 3.976, 9.669], [9.508, 6.801, 11.563], [3.003, 5.303, 5.094], [2.064, 6.485, 7.257], [8.129, 0.188, 11.42], [0.751, 0.132, 12.425], [2.938, 3.042, 9.551], [10.101, 4.968, 15.782], [3.913, 1.186, 6.366], [7.952, 6.97, 10.984], [6.954, 4.232, 9.556], [6.727, 7.394, 11.986], [1.532, 6.048, 11.822], [9.46, 9.825, 6.148], [7.345, 5.62, 10.297], [7.665, 1.368, 7.979], [1.809, 9.397, 5.889], [8.113, 7.92, 9.673], [6.841, 5.403, 6.871], [6.835, 9.361, 7.898], [8.548, 9.291, 12.082], [9.736, 3.302, 10.219], [6.793, 7.977, 8.753], [0.389, 10.054, 5.364], [3.007, 0.001, 5.656], [5.14, 0.424, 11.437], [3.948, 2.685, 5.647], [3.831, 4.264, 9.04], [1.074, 7.456, 8.092], [0.328, 6.162, 5.326], [9.141, 1.09, 8.654], [9.542, 6.713, 6.204], [1.8, 6.924, 15.028], [3.537, 4.511, 7.42], [4.982, 1.511, 12.622], [6.633, 0.316, 10.837], [10.328, 4.823, 10.082], [3.166, 1.264, 7.811], [1.465, 8.93, 7.452], [0.004, 2.56, 11.427], [4.869, 9.41, 11.999], [2.218, 7.992, 5.127], [2.504, 2.072, 11.998], [8.438, 1.372, 14.175], [8.254, 5.712, 6.091], [1.573, 0.859, 9.976], [6.946, 0.243, 7.028], [1.135, 1.36, 11.489], [9.36, 8.368, 23.452], [2.356, 1.871, 21.883], [7.605, 4.275, 23.878], [7.608, 0.46, 22.363], [9.354, 1.873, 21.88], [4.107, 0.46, 22.366], [5.755, 2.432, 16.048], [7.721, 3.135, 19.521], [2.356, 7.118, 21.866], [0.608, 9.512, 23.884], [9.23, 5.608, 18.177], [7.611, 9.517, 23.884], [9.358, 4.591, 22.064], [5.858, 8.369, 23.456], [5.856, 9.845, 22.074], [0.609, 5.706, 22.346], [6.017, 6.192, 18.177], [9.214, 0.399, 18.151], [4.104, 9.516, 23.889], [0.43, 8.461, 19.995], [9.363, 7.119, 21.864], [2.358, 3.124, 23.464], [5.857, 3.127, 23.459], [7.605, 1.831, 23.835], [4.098, -0.132, 17.905], [9.356, 3.125, 23.462], [9.359, 9.845, 22.068], [5.672, 3.557, 17.884], [6.021, 7.296, 19.835], [9.71, 9.629, 16.496], [4.109, 1.829, 23.84], [7.545, 5.886, 20.198], [7.442, 4.679, 18.266], [0.608, 0.46, 22.362], [9.477, 1.734, 19.724], [4.134, 9.099, 16.274], [0.607, 7.07, 23.822], [2.287, 1.981, 19.828], [0.608, 4.269, 23.88], [7.368, 10.007, 18.586], [9.809, 7.899, 17.625], [7.57, 6.312, 16.099], [5.858, 4.592, 22.058], [7.61, 7.076, 23.817], [5.853, 1.871, 21.879], [2.359, 4.589, 22.066], [2.099, 7.496, 19.801], [7.608, 5.709, 22.344], [4.106, 6.379, 20.111], [4.109, 4.273, 23.88], [0.624, 5.89, 20.168], [2.357, 8.367, 23.454], [2.426, 1.03, 18.143], [9.489, 7.189, 19.666], [0.603, 1.826, 23.836], [2.529, 3.944, 16.949], [1.218, 9.709, 16.202], [9.573, 8.024, 15.088], [5.86, 7.122, 21.865], [2.034, 6.468, 18.019], [0.613, 0.732, 20.321], [7.598, 9.261, 16.751], [3.908, 3.298, 19.756], [5.954, 0.965, 18.148], [4.111, 7.076, 23.817], [7.805, 8.411, 19.75], [5.701, 2.235, 19.726], [2.357, 9.844, 22.07], [2.881, 8.845, 18.566], [5.57, 8.862, 18.578], [4.108, 5.708, 22.345], [2.467, 7.967, 16.521], [7.942, 3.545, 16.608], [5.902, 7.738, 16.448], [2.387, 2.889, 14.391], [4.185, 0.729, 20.141], [4.868, 3.564, 14.76], [9.23, 2.784, 14.428], [4.06, 7.042, 11.86], [2.943, 5.05, 14.973], [9.27, 6.631, 16.235], [0.706, 4.638, 18.011], [4.168, 1.269, 16.297], [4.107, 6.398, 16.309], [4.014, 5.066, 18.185], [3.565, 4.634, 12.585], [7.066, 1.371, 15.018], [1.932, 1.726, 16.121], [10.251, 8.971, 13.217], [0.57, 3.072, 19.481], [7.606, 0.719, 20.265], [9.41, 0.16, 14.713], [3.704, 2.791, 13.118]]}, "run_times": ["melt and quench of 2 cells with the learned potential PET-MAD, 64 runs (165 atoms): 2,120 to 9,281 s each on 4 vCPUs (AMD EPYC, Intel Xeon).", "r²SCAN relaxation, 128 runs (165 atoms): 113 to 1,138 s each on 16 vCPUs (AMD EPYC, Intel Xeon).", "HSE06 single point, 4 runs (165 atoms): 720 to 931 s each on 16 vCPUs (Intel Xeon)."]}